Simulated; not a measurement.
{"formula": "Ti3NbIn2", "space_group": "P4/mmm", "property": "optical response and colour of a metal", "method": {"name": "r²SCAN", "program": "dft", "known_error": "In our tests on 21 metals, its reflectance near 633 nm missed the measured one by 4 percentage points in the median, but by 19 to 28 in copper, TiN and AuAl₂, and in an earlier test by 38 in VN."}, "notes": ["The spectrum is that of independent particles, without local fields or spin–orbit coupling. The free electrons' damping isn't calculated, but taken as 0.1 eV. The transitions between bands are smeared by 0.1 eV, and their lifetimes, which would smooth peaks and dips, are left out.", "A reflectance is a flat surface's at normal incidence, and the colour is that of its mirror reflection in daylight. They and ε are means over polarisations. The film is free-standing and has that mean ε, and the sunlight is AM1.5G. The sphere is far smaller than the wavelength, and a value for a range is a mean over photon energy.", "The lowest plasmon is taken as the first energy at which ε₁ rises through zero with an ε₂ under 2, or under 5 if that zero is sharp. The strongest peak of energy loss can lie far higher. Over 8 eV ε₁ often grazes zero, so the plasmon can be many eV wide, and another zero could have counted. Its energy hasn't been tested against measurement."], "values": {"unscreened_plasma_energy_of_free_electrons_eV": 3.16, "least_unscreened_plasma_energy_over_polarisations_eV": 1.22, "polarisation_of_plasmon_and_onset": "across c", "lowest_plasmon_eV": 14.38, "interband_onset_eV": null, "reflectance_percent": {"450 nm": 48, "550 nm": 52, "633 nm": 54, "650 nm": 54}, "permittivity_at_633_nm": {"ε1": 2.5, "ε2": 22}, "interband_ε2": {"0.5 eV": 49, "0.75 eV": 40, "1 eV": 35, "1.25 eV": 32, "1.5 eV": 29, "2 eV": 22, "3 eV": 16, "5 eV": 11}, "colour_CIELAB": {"L*": 77, "a*": -1, "b*": 4, "C*": 4}, "sunlight_absorbed_by_an_opaque_piece_percent": 45, "daylight_through_a_10_nm_film_percent": 22, "width_of_hyperbolic_range_eV": 0.04, "absorption_of_a_small_sphere_in_water_um2_per_um3": {"400 to 700 nm": 13, "700 to 1350 nm": 4.4}, "mean_interband_ε2_from_800_to_2500_nm": 36}, "structure": {"cell": {"a": 3.318, "c": 10.114}, "sites": [["Ti", "1a", 0, 0, 0], ["Ti", "2g", 0, 0, 0.3533], ["Nb", "1d", 0.5, 0.5, 0.5], ["In", "2h", 0.5, 0.5, 0.1787]], "relaxed_in": "r²SCAN", "starting_structure": "a calculated one from the Alexandria database"}, "ground_state": {"method": "r²SCAN", "program": "dft", "energy_above_hull_meV_per_atom": 24, "magnetic_order": "none"}, "notes_on_the_results": {"notes": ["The free electrons' plasma energy is 3.16 eV (3.8 across c and 1.2 along c). The plasmon is given for light polarised across c, where the crystal conducts best. That polarisation's ε₁ first rises through zero at 0.53 eV, but with an ε₂ of 44 that is too damped to count as a plasmon. The lowest zero that is sharp, or has little loss, is the plasmon at 14.38 eV.", "Up to 8 eV, the mean ε₂ of the transitions between bands has a local peak of 49 at 0.5 eV. For light polarised across c, the ε₂ of the transitions between bands is already over 1 at 0.3 eV, the lowest energy that is looked at, so no onset is given. A clear window, in which it stays under 1 just above the plasmon, is looked for only where the plasmon lies under 5 eV.", "At 633 nm, depending on the polarisation, it reflects 55% across c and 50% along c, a contrast of 5 points.", "The absorption of a small sphere of it in water has no strong, clear peak between 0.5 and 5 eV, but rises to 46 μm² per μm³ by 5 eV. The sphere's plasmon needs ε₁ near −3.5 and a small ε₂.", "From 2.28 eV to 2.70 eV, ε₁ is negative for one polarisation and positive for another, and that is the widest of several such stretches. But to count as hyperbolic it has to be larger in size than ε₂ in both, and no such range is 0.05 eV wide. Within that stretch it comes nearest at 2.40 eV, where ε is −1.7 + 19i across c and 7.3 + 17i along c.", "The remaining notes are on the crystal's structure and ground state.", "The crystal lies 24 meV per atom above another structure of this formula, one from Alexandria in space group Cmmm."]}, "run_times": {"this_property": ["r²SCAN single point with independent-particle optics (6 atoms, 486 k-points, 91 bands, k·p interpolation between the k-points): 69 s on 4 vCPUs (Intel Xeon)."]}}